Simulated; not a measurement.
{"formula": "BiTaO4", "space_group": "P-1", "property": "refractive index and optical absorption", "method": {"name": "r²SCAN by independent particles, moved to HSE06's gap, without excitons, local fields, phonons or spin–orbit coupling", "program": "dft", "known_error": "In our tests on 54 crystals with direct gaps over 1.2 eV, it missed the refractive index measured below the gap by 3% on average, while Abbe numbers were about a quarter too high, and absorption near the edge was often only half the measured."}, "notes": ["If p, d or f levels of Bi form a band edge, spin–orbit coupling mixes them, which can brighten a weak or forbidden transition, though not one that parity forbids, and can shrink the spread between polarisations.", "The onsets share the error of HSE06's gap. In our tests on 35 oxides of early transition metals to which it gave over 4 eV, HSE06's gap was always wider than the measured one, mostly an edge of absorption, by 1.0 eV on average.", "Coordinates of k are in the reciprocal axes of the conventional cell.", "The remaining notes are on the crystal's structure and ground state.", "A real form can lie above another if it is made at high pressure or temperature. DFT can also misrank two forms, as r²SCAN puts rutile above anatase, and hcp Co above bcc.", "With spin–orbit coupling a gap in r²SCAN is usually too narrow, so it needn't be nearer the real one than the gap without."], "caution": "Some of these results are doubtful; see the notes after them.", "structure": {"cell": {"a": 5.59, "b": 7.693, "c": 7.806, "alpha": 102.67, "beta": 90.16, "gamma": 93.49}, "sites": [["Bi", "2i", 0.2138, 0.1666, 0.384], ["Bi", "2i", 0.2675, 0.1188, 0.8786], ["Ta", "2i", 0.2584, 0.6749, 0.3097], ["Ta", "2i", 0.2753, 0.6569, 0.8084], ["O", "2i", 0.0448, 0.8478, 0.8551], ["O", "2i", 0.063, 0.8929, 0.327], ["O", "2i", 0.0576, 0.4556, 0.781], ["O", "2i", 0.2073, 0.6704, 0.5493], ["O", "2i", 0.3408, 0.6837, 0.0531], ["O", "2i", 0.4253, 0.4521, 0.2705], ["O", "2i", 0.4559, 0.1663, 0.6359], ["O", "2i", 0.4896, 0.1059, 0.1785]], "relaxed_in": "r²SCAN", "starting_structure": "a calculated one from the Materials Project"}, "values": {"refractive_index_at_long_wavelengths": 2.28, "electronic_permittivity": 5.22, "refractive_index_at_589_nm": 2.36, "refractive_index_at_589_nm_by_polarisation": {"at 21° from b": 2.32, "at 9° from c": 2.37, "at 16° from a": 2.4}, "birefringence_at_long_wavelengths": 0.073, "birefringence_at_589_nm": 0.08, "abbe_number": 24, "onset_of_direct_absorption_at_1_per_μm_eV": 4.45, "onset_above_band_gap_eV": 0.25, "onset_of_direct_absorption_at_10_per_μm_eV": 4.76, "direct_absorption_at_589_nm_per_μm": 0, "efficiency_of_an_ideal_solar_cell_0.5_μm_thick_by_direct_absorption_percent": 0.0}, "ground_state": {"method": "r²SCAN", "program": "dft", "energy_above_hull_meV_per_atom": 9, "magnetic_order": "none"}, "notes_on_the_results": {"notes": ["Every transition is moved up by 0.81 eV, which makes the least direct gap 4.21 eV, as in HSE06. That is also its band gap.", "The transition across r²SCAN's least direct gap, at the zone-boundary point k = (0, 0.5, 0), is weak: its Kane energy 2|p|²/m is 0.13 eV, as a mean over polarisations. The first transition at that point whose mean Kane energy is 1 eV or more lies 0.88 eV higher.", "Some polarisation reaches 1 per μm at 4.34 eV, and at 4.58 eV all of them do, a spread of 0.24 eV.", "Up to 11 eV, the mean ε₂, smoothed, has a peak of 10 at 6.7 eV.", "Spin–orbit coupling, which is left out, narrows the least direct gap by 0.39 eV, and may move the onsets by as much.", "The remaining notes are on the crystal's structure and ground state.", "The crystal lies 9 meV per atom above another structure of this formula, a measured one (COD 1532721) in space group Pnna.", "Without spin–orbit coupling, a wide gap in r²SCAN of an oxide of Bi is typically within about 10% of the measured edge of absorption."]}, "run_times": {"this_property": ["HSE06 single point with band energies (24 atoms, 18 k-points, bands at 4 k-points): 1.7 min on 16 vCPUs (AMD EPYC).", "r²SCAN single point with independent-particle optics, 2 runs (24 atoms, 54 k-points): 18 s (1 k-point for the optics, 58 empty bands) and 3.0 min (91 empty bands) on 16 vCPUs (AMD EPYC).", "Together these used 81 vCPU-minutes."]}}